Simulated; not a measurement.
{"formula": "HfRuGa5", "space_group": "P4/mmm", "property": "optical response and colour of a metal", "method": {"name": "r²SCAN", "program": "dft", "known_error": "In our tests on 21 metals, its reflectance near 633 nm missed the measured one by 4 percentage points in the median, but by 19 to 28 in copper, TiN and AuAl₂, and in an earlier test by 38 in VN."}, "notes": ["The spectrum is that of independent particles, without local fields or spin–orbit coupling. The free electrons' damping isn't calculated, but taken as 0.1 eV. The transitions between bands are smeared by 0.1 eV, and their lifetimes, which would smooth peaks and dips, are left out.", "A reflectance is a flat surface's at normal incidence, and the colour is that of its mirror reflection in daylight. They and ε are means over polarisations. The film is free-standing and has that mean ε, and the sunlight is AM1.5G. The sphere is far smaller than the wavelength, and a value for a range is a mean over photon energy. The dip is the lowest clear local minimum from 390 to 750 nm, and its place is only rough.", "The lowest plasmon is taken as the first energy at which ε₁ rises through zero with an ε₂ under 2, or under 5 if that zero is sharp. The strongest peak of energy loss can lie far higher. Over 8 eV ε₁ often grazes zero, so the plasmon can be many eV wide, and another zero could have counted. Its energy hasn't been tested against measurement."], "values": {"unscreened_plasma_energy_of_free_electrons_eV": 5.46, "least_unscreened_plasma_energy_over_polarisations_eV": 4.74, "polarisation_of_plasmon_and_onset": "across c", "lowest_plasmon_eV": 15.22, "interband_onset_eV": null, "reflectance_percent": {"450 nm": 44, "550 nm": 47, "633 nm": 52, "650 nm": 52}, "permittivity_at_633_nm": {"ε1": 0.81, "ε2": 19}, "dip_in_reflectance": {"wavelength_nm": 420, "reflectance_percent": 43}, "interband_ε2": {"0.5 eV": 60, "0.75 eV": 34, "1 eV": 21, "1.25 eV": 18, "1.5 eV": 15, "2 eV": 18, "3 eV": 14, "5 eV": 10}, "colour_CIELAB": {"L*": 75, "a*": 3, "b*": 4, "C*": 5}, "sunlight_absorbed_by_an_opaque_piece_percent": 42, "daylight_through_a_10_nm_film_percent": 28, "width_of_hyperbolic_range_eV": 0.0, "absorption_of_a_small_sphere_in_water_um2_per_um3": {"400 to 700 nm": 15, "700 to 1350 nm": 6.9}, "mean_interband_ε2_from_800_to_2500_nm": 27}, "structure": {"cell": {"a": 4.186, "c": 6.665}, "sites": [["Hf", "1a", 0, 0, 0], ["Ru", "1b", 0, 0, 0.5], ["Ga", "1c", 0.5, 0.5, 0], ["Ga", "4i", 0, 0.5, 0.2968]], "relaxed_in": "r²SCAN", "starting_structure": "a calculated one from the Alexandria database"}, "ground_state": {"method": "r²SCAN", "program": "dft", "energy_above_hull_meV_per_atom": 45, "magnetic_order": "none"}, "notes_on_the_results": {"notes": ["The free electrons' plasma energy is 5.46 eV (5.8 across c and 4.7 along c). The plasmon is given for light polarised across c, where the crystal conducts best. That polarisation's ε₁ first rises through zero at 1.77 eV, but with an ε₂ of 16 that is too damped to count as a plasmon. The lowest zero that is sharp, or has little loss, is the plasmon at 15.22 eV.", "Up to 8 eV, the mean ε₂ of the transitions between bands has a local peak of 20 at 3.6 eV. For light polarised across c, the ε₂ of the transitions between bands is already over 1 at 0.3 eV, the lowest energy that is looked at, so no onset is given. A clear window, in which it stays under 1 just above the plasmon, is looked for only where the plasmon lies under 5 eV.", "At 633 nm, by axis, ε is −0.65 + 17i across c and 3.7 + 21i along c.", "The absorption of a small sphere of it in water has no strong, clear peak between 0.5 and 5 eV, but rises to 51 μm² per μm³ by 5 eV. The sphere's plasmon needs ε₁ near −3.5 and a small ε₂.", "From 1.92 eV to 2.23 eV, ε₁ is negative for one polarisation and positive for another, and that is the widest of several such stretches. But to count as hyperbolic it has to be larger in size than ε₂ in both, and no such range is 0.05 eV wide. Within that stretch it comes nearest at 2.08 eV, where ε is −1.5 + 15i across c and 3.2 + 21i along c."]}, "run_times": {"this_property": ["r²SCAN single point with independent-particle optics (7 atoms, 512 k-points, 101 bands, k·p interpolation between the k-points): 78 s on 4 vCPUs (AMD EPYC)."]}}